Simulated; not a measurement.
{"formula": "Sb3Br2F16", "space_group": "C2/c", "property": "Bader charges", "method": {"name": "r²SCAN+rVV10, with Bader's analysis of the density", "program": "our DFT code", "known_error": "In our tests on over 100 crystals, our DFT code's and VASP's mean charges of an element differed by 0.01 e in the median, and by about 0.3 e at most, in perchlorates, where our DFT code's match a calculation with all the electrons."}, "notes": ["Sites are numbered by element in the order of the structure's list, and are given only where an element's atoms differ by 0.05 e or more.", "A Bader charge is not an oxidation state: in a salt it's usually smaller, and in an alloy it also counts how the atoms share the space.", "Our own script averages the atoms' charges, and gives any maximum of the density on a bond between two like atoms of a non-metal or metalloid to those atoms.", "The values leave out spin–orbit coupling.", "The remaining notes are on the crystal's structure and ground state.", "r²SCAN+rVV10 can choose the wrong magnetic order, or give one to a crystal that really has none."], "caution": "The crystal's structure or ground state is in some doubt; see the notes after the results.", "values": {"mean_charges_e": {"Sb": 3.38, "Br": 0.47, "F": -0.69}, "charges_of_unlike_sites_e": {"F1": -0.69, "F2": -0.68, "F3": -0.7, "F4": -0.68, "F5": -0.73, "F6": -0.69, "F7": -0.68, "F8": -0.69}, "mean_basin_volumes_Å3": {"Sb": 8.4, "Br": 27.7, "F": 15.7}}, "structure": {"cell": {"a": 12.472, "b": 7.549, "c": 14.276, "beta": 92.04}, "sites": [["Sb", "4c", 0.25, 0.25, 0], ["Sb", "8f", 0.1208, 0.3544, 0.6245], ["Br", "8f", 0.0666, 0.1643, 0.303], ["F", "8f", -0.0118, 0.4654, 0.6405], ["F", "8f", 0.0627, 0.2311, 0.5215], ["F", "8f", 0.1013, 0.1774, 0.7128], ["F", "8f", 0.1496, 0.148, 0.9166], ["F", "8f", 0.1473, 0.4458, 0.0254], ["F", "8f", 0.1852, 0.4837, 0.2086], ["F", "8f", 0.1941, 0.119, 0.0974], ["F", "8f", 0.2407, 0.224, 0.4052]], "relaxed_in": "r²SCAN+rVV10", "starting_structure": "a measured one from the Crystallography Open Database"}, "ground_state": {"method": "r²SCAN+rVV10", "program": "our DFT code", "energy_above_hull_meV_per_atom": 2, "magnetic_order": "ferromagnetic", "kind_of_order_is_decided_in_this_method": false}, "notes_on_the_results": {"notes": ["The remaining notes are on the crystal's structure and ground state.", "The crystal's relaxation moved far from the starting structure.", "Its volume ends 10% smaller and its cell's a ends 8% shorter than in the measured structure from which it began. The calculation leaves out thermal and zero-point expansion.", "The magnetic order is undecided, since the lowest states are too close to rank with confidence.", "In r²SCAN+rVV10, a gap as narrow as this crystal's is often half the real one, or less."]}, "run_times": {"this_property": ["Our DFT code, r²SCAN+rVV10 single point with Bader charges (42 atoms, 60 k-points, spin-polarised): 2.0 min on 16 vCPUs (Intel Xeon)."]}}